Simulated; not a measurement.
{"material": "amorphous Ge₃₄Te₃₉Se₂₇", "family": "selector and phase-change alloys", "design": {"base": "Se", "second": "Ge", "second_percent": 34, "third": "Te", "third_percent": 39, "fourth": null, "fourth_percent": 0}, "nominal_atomic_percent": {"Ge": 34.0, "Se": 27.0, "Te": 39.0}, "method": "One cell of this glass, which learned potentials quenched from the melt and DFT then relaxed. One cell's values scatter about the glass's. The melts were cooled under a load, which was chosen to bring six trial glasses near their measured densities. So fast a quench leaves more disorder than a real glass has, and the composition may really crystallise or unmix. VASP then calculated the cells in r²SCAN+rVV10 at one k-point, without spin. A cell counts as relaxed if no force is over 0.15 eV/Å. A learned potential proposes how the ions follow a strain or a field, and directions in which it slides are pinned. That can leave one cell's modulus a fifth too high. The moduli are Voigt's averages, an upper bound. Neighbours are counted within 0.4 Å of the sum of their covalent radii but not across four-membered rings, and their means are over the atoms. The mean bond length averages each kind of bond's median. The formation energy is from the elements' crystals and molecules, whose runs had their own cutoff and k-meshes, with no correction. The electrons' responses are plain r²SCAN's. The spectrum is of independent electrons on a finer mesh, with the empty bands raised by HSE06's shift. Tauc's line is fitted where α is 100,000 to 400,000 per cm. The index is at 1550 nm, from that spectrum alone. The index leaves out the defects' absorption, below the Tauc gap or under 0.25 eV in r²SCAN. A nearly gapless cell's index can be a fifth from the others'.", "check_against_measurements": {"summary": "Against measurements on chalcogenide films and glasses, this method's mean error, and its root-mean-square error in a change, were: density 3% low and 4% (32 cases, and 1 with no value); Young's modulus 14% low and 20% (32 cases); index 7% high and 11% (18 cases); dielectric constant κ 4% high and 24% (8 cases, and 2 with no value); Tauc gap 22% low and 29% (27 cases). Over amorphous materials of all sorts, they were 1% high and 2% for 50 bond lengths, and 1% high and 13% for 53 coordination numbers. Between like materials the Tauc gap did no better than predicting no change. There were too few cases to judge dielectric constant κ. No formation energy or thermal conductivity was compared.", "properties": {"density": {"bar": "met", "least_change_taken_as_resolved": "10%"}, "Young's modulus": {"bar": "missed, with an error in a change of 20%, against a bar of 13% and 44% for predicting no change", "least_change_taken_as_resolved": "22%"}, "refractive index": {"bar": "missed, with an error in a change of 11%, against a bar of 3.5% and 22% for predicting no change", "least_change_taken_as_resolved": "13%"}, "mean bond length": {"bar": "missed, with an error in a change of 2.7% among films, against a bar of 2% and 22% for predicting no change", "least_change_taken_as_resolved": "4%"}, "mean coordination number": {"bar": "missed, with an error in a change of 13% (15% among films), against a bar of 10% and 69% for predicting no change", "least_change_taken_as_resolved": "17%"}}, "failed": {"Tauc gap, between like materials": "an error in a change of 29%, against a bar of 9% and 24% for predicting no change"}}, "atoms_in_the_cell": {"Ge": 34, "Se": 27, "Te": 39}, "density_g_per_cm3": 4.847, "youngs_modulus_gpa": 15.274, "mean_coordination": 2.72, "mean_bond_length_angstrom": 2.569, "formation_energy_ev_per_atom": -0.039, "static_dielectric_constant": 17.38, "refractive_index": 3.439, "tauc_gap_ev": 0.865, "bulk_modulus_gpa": 14.381, "shear_modulus_gpa": 5.772, "electronic_dielectric_constant": 11.293, "hse06_gap_between_levels_at_gamma_ev": 0.853, "failures": [], "structure_from_the_learned_potential": {"cubic_cell_side_angstrom": 14.752, "positions_angstrom": {"Ge": [[10.453, 8.776, 3.765], [1.121, 3.126, 5.47], [8.362, 3.269, 13.669], [2.493, 1.46, 2.626], [7.352, 6.543, 3.807], [0.697, 10.408, 4.988], [5.236, 7.324, 6.824], [9.448, 3.889, 6.681], [5.177, 12.116, 6.775], [6.883, 0.702, 8.022], [6.325, 0.19, 1.835], [12.8, 11.854, 7.034], [7.581, 11.707, 3.892], [7.16, 11.462, 9.723], [8.608, 0.495, 4.658], [0.217, 14.45, 4.966], [8.713, 9.993, 13.534], [1.408, 11.352, 14.223], [14.42, 2.527, 8.891], [11.762, 1.41, 13.375], [13.243, 4.472, 11.824], [10.432, 11.311, 10.426], [12.713, 9.977, 13.39], [12.179, 3.543, 8.468], [1.115, 4.826, 2.183], [14.242, 13.421, 12.084], [4.194, 6.126, 3.352], [13.733, 6.883, 11.836], [14.138, 8.681, 2.2], [4.991, 11.476, 12.993], [5.538, 4.111, 8.134], [9.068, 0.109, 0.621], [12.848, 8.771, 9.071], [0.065, 0.033, 8.662]], "Se": [[10.472, 2.016, 8.0], [7.119, 10.875, 7.383], [6.083, 4.613, 3.353], [6.301, 0.763, 4.174], [12.642, 13.827, 8.365], [0.862, 5.295, 4.511], [4.817, 14.275, 7.734], [12.645, 3.551, 13.919], [7.531, 7.151, 6.108], [1.558, 14.167, 6.901], [14.129, 8.414, 4.53], [6.826, 2.714, 6.681], [11.686, 8.08, 12.08], [8.731, 13.149, 10.17], [3.189, 2.229, 4.753], [4.126, 5.243, 6.618], [0.652, 2.587, 1.586], [6.557, 1.577, 10.26], [13.891, 1.812, 5.131], [4.292, 1.418, 1.109], [11.346, 4.58, 10.436], [12.514, 0.179, 11.454], [14.615, 7.174, 9.671], [1.4, 14.082, 2.925], [1.384, 3.725, 7.767], [3.182, 5.439, 1.26], [0.329, 3.159, 11.076]], "Te": [[12.253, 5.158, 6.441], [5.501, 12.242, 2.205], [7.486, 6.608, 0.011], [8.839, 14.097, 7.004], [1.675, 9.893, 1.65], [11.912, 0.382, 0.941], [5.317, 7.777, 9.374], [9.542, 13.41, 3.069], [13.902, 6.243, 1.066], [4.213, 2.429, 9.612], [4.3, 9.046, 13.448], [9.382, 1.333, 12.296], [9.732, 6.292, 2.845], [13.323, 12.465, 4.504], [10.086, 2.591, 4.371], [1.598, 14.206, 10.749], [9.379, 5.577, 13.07], [3.489, 10.485, 8.024], [8.677, 2.725, 1.452], [8.473, 9.839, 2.184], [13.867, 11.037, 11.068], [10.702, 11.785, 13.207], [4.828, 12.323, 10.53], [3.623, 9.002, 5.653], [3.276, 13.124, 14.062], [11.275, 7.731, 7.183], [7.067, 5.626, 9.577], [11.878, 9.779, 1.603], [1.819, 9.85, 12.0], [10.487, 10.792, 7.078], [0.687, 7.662, 13.663], [5.352, 5.909, 13.123], [8.399, 9.424, 10.755], [3.911, 12.52, 4.5], [7.227, 12.218, 13.978], [14.153, 12.996, 14.635], [0.026, 10.318, 7.667], [5.872, 8.394, 2.648], [5.788, 3.194, 13.159]]}}, "structure_relaxed_by_dft": {"cubic_cell_side_angstrom": 14.859, "positions_angstrom": {"Ge": [[10.43, 8.852, 3.838], [1.219, 3.262, 5.481], [8.856, 3.436, 13.989], [2.421, 1.447, 2.657], [7.271, 6.623, 4.021], [0.457, 10.808, 4.71], [5.339, 7.419, 7.088], [9.634, 4.145, 6.291], [5.067, 12.136, 7.02], [6.873, 0.675, 8.081], [6.181, 14.832, 1.869], [12.882, 12.073, 7.071], [7.475, 11.776, 4.009], [7.301, 11.519, 9.749], [8.537, 0.381, 4.708], [0.12, 14.699, 4.996], [8.925, 9.992, 13.535], [1.47, 11.326, 14.319], [14.513, 2.614, 8.782], [12.002, 1.377, 13.488], [13.288, 4.505, 11.718], [10.647, 11.531, 10.494], [12.857, 10.039, 13.432], [12.306, 3.656, 8.276], [1.134, 4.881, 2.134], [14.45, 13.482, 12.086], [4.165, 6.234, 3.117], [13.736, 6.939, 11.725], [14.127, 8.647, 2.18], [5.123, 11.27, 13.11], [5.739, 4.144, 8.363], [9.195, 0.049, 0.613], [13.0, 8.967, 8.927], [0.054, 0.126, 8.673]], "Se": [[10.612, 2.199, 7.548], [7.115, 10.995, 7.389], [5.973, 4.696, 3.536], [6.249, 0.688, 4.213], [12.732, 13.987, 8.497], [1.185, 5.443, 4.471], [4.783, 14.327, 7.977], [12.822, 3.584, 13.881], [7.606, 7.302, 6.25], [1.49, 14.287, 6.887], [14.223, 8.632, 4.53], [6.815, 2.695, 6.783], [11.745, 8.215, 12.036], [8.821, 13.277, 10.19], [3.208, 2.219, 4.751], [4.264, 5.309, 6.936], [0.573, 2.634, 1.699], [6.79, 1.466, 10.361], [14.025, 2.028, 5.198], [4.181, 1.286, 1.142], [11.366, 4.373, 10.347], [12.644, 0.105, 11.568], [14.621, 7.182, 9.538], [1.271, 14.223, 2.965], [1.448, 3.816, 7.769], [3.179, 5.356, 1.085], [0.298, 3.237, 10.998]], "Te": [[12.279, 5.342, 6.283], [5.263, 12.246, 2.408], [7.54, 6.705, 0.1], [8.873, 14.196, 7.08], [1.579, 9.808, 1.624], [11.918, 0.435, 1.001], [5.516, 7.846, 9.633], [9.455, 13.411, 3.076], [13.93, 6.197, 1.125], [4.494, 2.492, 9.954], [4.249, 8.896, 13.544], [9.579, 1.424, 12.55], [9.625, 6.348, 3.016], [13.104, 12.906, 4.585], [10.16, 2.423, 4.071], [1.637, 14.361, 10.702], [9.757, 5.812, 13.562], [3.572, 10.43, 8.445], [8.445, 2.634, 1.721], [8.35, 9.888, 2.279], [13.969, 11.104, 11.074], [10.837, 11.868, 13.324], [4.972, 12.296, 10.721], [3.484, 8.915, 6.073], [3.428, 12.985, 14.113], [11.312, 8.054, 7.036], [7.359, 5.699, 9.637], [11.835, 9.593, 1.479], [1.769, 9.799, 12.064], [10.574, 10.959, 7.203], [0.585, 7.637, 13.626], [5.59, 5.798, 13.264], [8.692, 9.531, 10.7], [3.782, 12.627, 4.765], [7.303, 12.088, 14.147], [14.439, 13.102, 14.652], [0.034, 10.522, 7.482], [5.853, 8.538, 2.838], [6.303, 3.116, 13.696]]}}, "run_times": ["melt and quench on a learned NEP in LAMMPS, and an anneal on PET-MAD-S 1.6, 6 runs (100 atoms): 1,105 to 1,145 s each on 4 vCPUs (AMD EPYC).", "r²SCAN+rVV10 relaxation in VASP, 6 runs (100 atoms): 768 to 1,789 s each on 16 vCPUs (AMD EPYC).", "r²SCAN response to a field in VASP, 3 runs (100 atoms): 3,252 to 7,181 s each on 16 vCPUs (AMD EPYC).", "r²SCAN+rVV10 force constants in VASP, 3 runs (100 atoms): 691 to 853 s each on 16 vCPUs (AMD EPYC).", "r²SCAN+rVV10 elastic constants in VASP, 6 runs (100 atoms): 1,139 to 1,804 s each on 16 vCPUs (AMD EPYC).", "HSE06 levels in VASP, 4 runs (100 atoms): 159 to 401 s each on 16 vCPUs (AMD EPYC).", "r²SCAN optical spectrum in VASP, 4 runs (100 atoms): 751 to 895 s each on 16 vCPUs (AMD EPYC).", "r²SCAN response to a field in VASP, with no result: 8,760 s on 16 vCPUs (AMD EPYC)."]}